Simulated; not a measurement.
{"formula": "CrCo6Al5", "space_group": "Cmmm", "property": "orbital make-up of the electronic states", "method": {"name": "r²SCAN, with Löwdin's projections of the states", "program": "our DFT code", "known_error": "In our tests on 61 crystals, our DFT code and VASP agreed within 0.05 eV on a centre and 1 point on a share nine times in ten, but another choice of orbitals often changes a share by 10 to 60% of itself, and typically moves a centre by 0.1 eV, or by 0.3 for an early metal's d and 0.7 for a metal's p."}, "notes": ["Our DFT code projects the states on free atoms' orbitals, made orthogonal by Löwdin's method, and our own script averages over energy, so counts and shares are approximate.", "A shell's centre is the mean energy of the middle 80% of its filled states, over all its element's atoms, and its marks are the means around their 10% and 90% points. Its count includes its share of the bonds, so a formally empty shell has one too.", "Energies are from the Fermi level, and states are counted down to −12 eV, or −17 for Cr 3d and Al 3p. A shell may have gaps between its marks, so its centre is a mean and needn't be a level. Weight in a distant band can pull a mark far out, and the centre too.", "Densities of states are of both spins, and are converged to about 5%, except beside narrow peaks and in dips. Those at the Fermi level are averaged over about 0.1 eV, so beside a steep edge they take in its tail.", "The rest of the states lies in shells that aren't named, such as most elements' outer s, or in no orbital, as between the atoms. Most metals' empty p shells aren't projected on, so their neighbours' counts and shares take in part of that weight.", "The remaining notes are on the crystal's structure and ground state.", "r²SCAN puts the magnetic metals Cr, Fe and Co too low in energy beside many of their compounds, so one that has been made can seem unstable, most of all where that element is among its competing phases.", "r²SCAN can give a metal moments that are too large, or that the real one lacks, and can choose the wrong order."], "structure": {"cell": {"a": 4.045, "b": 12.133, "c": 5.581}, "sites": [["Cr", "2a", 0, 0, 0], ["Co", "4l", 0, 0.5, 0.2494], ["Co", "8n", 0, 0.1666, 0.2502], ["Al", "2d", 0, 0, 0.5], ["Al", "4i", 0, 0.3347, 0], ["Al", "4j", 0, 0.3336, 0.5]], "relaxed_in": "r²SCAN", "starting_structure": "a calculated one from the Alexandria database"}, "values": {"filled_shells": {"Cr 3d": {"electrons_per_atom": 5.1, "centre_eV": -1.98, "lower_mark_eV": -4.5, "upper_mark_eV": -0.3}, "Co 3d": {"electrons_per_atom": 8.0, "centre_eV": -1.9, "lower_mark_eV": -3.8, "upper_mark_eV": -0.8}, "Al 3p": {"electrons_per_atom": 2.4, "centre_eV": -4.14, "lower_mark_eV": -7.9, "upper_mark_eV": -1.4}}, "states_at_the_fermi_level_per_eV_per_atom": 0.47, "mean_states_per_eV_per_atom_in_ranges_from_the_fermi_level": {"−1.5 to 0 eV": 1.37, "−0.3 to 0 eV": 0.49, "0 to 0.3 eV": 0.34, "0 to 1.5 eV": 0.46}, "shares_at_the_fermi_level_percent": {"Co 3d": 56, "Cr 3d": 25, "Al 3p": 11, "the rest": 8}, "states_at_the_fermi_level_per_eV_per_atom_of_its_element": {"Cr 3d": 1.38, "Co 3d": 0.52, "Al 3p": 0.13}}, "ground_state": {"method": "r²SCAN", "program": "our DFT code", "energy_above_hull_meV_per_atom": 47, "magnetic_order": "antiferromagnetic"}, "notes_on_the_results": {"notes": ["Within 1.5 eV of the Fermi level the density of states, per eV and atom and averaged over about 0.1 eV, is highest (2.64) at −1.40 eV. It stays above half of that from −1.98 to −0.83 eV, which reaches beyond those 1.5 eV. Within 1.5 eV of the Fermi level it is lowest (0.27) at +0.20 eV."]}, "run_times": {"this_property": ["Our DFT code, r²SCAN single point with density of states (24 atoms, 324 k-points, 1,734-point k-mesh for the density of states, spin-polarised): 2.6 min on 16 vCPUs (AMD EPYC)."]}}